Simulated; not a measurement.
{"formula": "SrCO3", "space_group": "Pnma", "property": "relaxed structure and ground state", "method": {"name": "r²SCAN+D3", "program": "dft", "in_general": "The crystal is relaxed with density functional theory in a plane-wave PAW code, using r²SCAN+D3, with spin. That is r²SCAN, a meta-GGA functional, with the D3(BJ) correction for dispersion forces. DFT starts from a learned potential's guess (PET-MAD or PET-OMat) where that lies near the starting structure, and from the starting structure too where the guess goes far. A few collinear magnetic orders are tried wherever a moment survives, and the relaxation keeps the starting symmetry unless such an order lowers it. All this is at 0 K, for perfectly ordered crystals, without zero-point energy, spin–orbit coupling or a Hubbard U. D3 adds an attraction between pairs of atoms, whose strength goes by their elements and their numbers of neighbours. It is used with Becke–Johnson damping and without its three-body term. D4 has one, but its pair terms differ too, since they depend on charges and have other fitted numbers. In the binding between layers, chains or molecules, that difference outweighed the triples in about half of 38 crystals that we compared. For some elements the pairs' strength can change abruptly with the number of neighbours, which put steps of up to 75 meV per atom in the energies of their measured crystals as we scaled the cells. Such steps turned up with Cr, Mn, Fe, Co, Ni, Ge, Mo, Tc, Ru, Pd, In, Sn, W, Re, Tl and Pb, though seldom with some of them."}, "values": {"volume_Å3_per_atom": 12.74, "density_g_per_cm3": 3.85, "formation_energy_eV_per_atom": -2.498, "band_gap_eV": 5.14, "least_direct_gap_eV": 5.16, "magnetic_order": "none"}, "structure": {"cell": {"a": 5.944, "b": 5.102, "c": 8.404}, "sites": [["Sr", "4c", 0.2432, 0.25, 0.0837], ["C", "4c", 0.0884, 0.25, 0.7414], ["O", "4c", 0.0981, 0.25, 0.5887], ["O", "8d", 0.0888, 0.0317, 0.8184]], "relaxed_in": "r²SCAN+D3", "starting_structure": "a measured one from the Crystallography Open Database", "before_relaxation": {"space_group": "Pnma", "cell": {"a": 6.02, "b": 5.093, "c": 8.376}, "sites": [["Sr", "4c", 0.2417, 0.25, 0.0841], ["C", "4c", 0.08, 0.25, 0.742], ["O", "4c", 0.095, 0.25, 0.587], ["O", "8d", 0.088, 0.031, 0.819]]}}, "measured": ["Measured at an unlisted temperature: a = 6.020 Å, b = 5.093 Å and c = 8.376 Å (Pannhorst and Löhn, Zeitschrift für Kristallographie 131, 455, 1970; COD 9008198). The relaxed volume is 0.8% smaller. In the measured cell, the relaxed fractional coordinates put every atom within 0.06 Å of its measured place."], "notes_on_the_results": {"notes": ["Relaxed SrCO₃: space group Pnma, 20 atoms in the primitive cell, 12.74 Å³ per atom, 3.85 g/cm³", "Neighbours: Sr has 9 O at 2.56 to 2.72 Å. C has 3 O (1 at 1.28 and 2 at 1.29 Å). O1 has 1 C at 1.28 Å and 3 Sr (1 at 2.56 and 2 at 2.72 Å). O2 has 1 C at 1.29 Å and 3 Sr (1 at 2.58, 1 at 2.64 and 1 at 2.66 Å). The shortest Sr–C distance is 3.02 Å.", "Formation energy: −2.498 eV per atom, from fcc Sr (space group Fm-3m, ferromagnetic in r²SCAN+D3, unlike the real metal; the moments lower it by about 8 meV per atom), graphite (space group P6_3/mmc) and O₂ molecules.", "Magnetism: no moments survive from a start with parallel spins.", "Band gap (r²SCAN+D3): 5.14 eV, indirect, from the zone-boundary point k = (0.5, 0, 0) to Γ. The least direct gap is 5.16 eV, at Γ. Here k is in the reciprocal axes of the conventional cell."]}, "run_times": {"this_calculation": ["r²SCAN+D3 single point, 2 runs (20 atoms): 10 s (160 k-points) and 41 s (36 k-points, spin-polarised) on 4 vCPUs.", "r²SCAN+D3 relaxation (20 atoms, 36 k-points, 8 steps): 85 s on 4 vCPUs (Intel Xeon).", "r²SCAN+D3 single point with band energies (20 atoms, 36 k-points, bands at 71 k-points): 16 s on 16 vCPUs (Intel Xeon).", "r²SCAN+D3 single point with band energies (20 atoms, 36 k-points, bands at 15 k-points): 6 s on 4 vCPUs (AMD EPYC).", "s-dftd3, D3 dispersion energies at several volumes (20 atoms): 1 s on 4 vCPUs (Intel Xeon).", "Together these used 14 vCPU-minutes."]}}